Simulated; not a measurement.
{"formula": "Mg3In4Ga", "space_group": "C2/m", "property": "orbital make-up of the electronic states", "method": {"name": "r²SCAN, with Löwdin's projections of the states", "program": "our DFT code", "known_error": "In our tests on 61 crystals, our DFT code and VASP agreed within 0.05 eV on a centre and 1 point on a share nine times in ten, but another choice of orbitals often changes a share by 10 to 60% of itself, and typically moves a centre by 0.1 eV, or by 0.3 for an early metal's d and 0.7 for a metal's p."}, "notes": ["Our DFT code projects the states on free atoms' orbitals, made orthogonal by Löwdin's method, and our own script averages over energy, so counts and shares are approximate.", "A shell's centre is the mean energy of the middle 80% of its filled states, over all its element's atoms, and its marks are the means around their 10% and 90% points. Its count includes its share of the bonds, so a formally empty shell has one too.", "Energies are from the Fermi level, and states are counted down to −17 eV. A shell may have gaps between its marks, so its centre is a mean and needn't be a level. Weight in a distant band can pull a mark far out, and the centre too.", "Densities of states are of both spins, and are converged to about 5%, except beside narrow peaks and in dips. Those at the Fermi level are averaged over about 0.1 eV, so beside a steep edge they take in its tail.", "The rest of the states lies in shells that aren't named, such as most elements' outer s, or in no orbital, as between the atoms. Most metals' empty p shells aren't projected on, so their neighbours' counts and shares take in part of that weight.", "These states are calculated without spin–orbit coupling, which would split In 5p.", "The remaining notes are on the crystal's structure and ground state.", "The crystal's structure is within 0.1 Å of space group Immm."], "values": {"filled_shells": {"In 5s": {"electrons_per_atom": 1.3, "centre_eV": -5.2, "lower_mark_eV": -8.6, "upper_mark_eV": -1.3}, "In 5p": {"electrons_per_atom": 2.4, "centre_eV": -3.16, "lower_mark_eV": -7.3, "upper_mark_eV": -0.6}, "Ga 4s": {"electrons_per_atom": 1.5, "centre_eV": -5.81, "lower_mark_eV": -9.1, "upper_mark_eV": -1.2}, "Ga 4p": {"electrons_per_atom": 2.6, "centre_eV": -3.1, "lower_mark_eV": -7.2, "upper_mark_eV": -0.7}}, "states_at_the_fermi_level_per_eV_per_atom": 0.37, "mean_states_per_eV_per_atom_in_ranges_from_the_fermi_level": {"−1.5 to 0 eV": 0.39, "−0.3 to 0 eV": 0.38, "0 to 0.3 eV": 0.37, "0 to 1.5 eV": 0.4}, "shares_at_the_fermi_level_percent": {"In 5p": 56, "In 5s": 15, "Ga 4p": 12, "Ga 4s": 4, "the rest": 14}, "states_at_the_fermi_level_per_eV_per_atom_of_its_element": {"In 5s": 0.11, "In 5p": 0.41, "Ga 4s": 0.11, "Ga 4p": 0.36}}, "structure": {"cell": {"a": 25.014, "b": 4.453, "c": 3.401, "beta": 97.61}, "sites": [["Mg", "2a", 0, 0, 0], ["Mg", "4i", 0.15, 0, 0.6496], ["In", "4i", 0.279, 0, 0.7792], ["In", "4i", 0.4028, 0, 0.9028], ["Ga", "2d", 0, 0.5, 0.5]], "relaxed_in": "r²SCAN", "starting_structure": "a calculated one from the Alexandria database"}, "ground_state": {"method": "r²SCAN", "program": "our DFT code", "energy_above_hull_meV_per_atom": 82, "magnetic_order": "none"}, "notes_on_the_results": {"notes": ["Within 1.5 eV of the Fermi level the density of states, per eV and atom and averaged over about 0.1 eV, is highest (0.44) at +0.75 eV. Within 1.5 eV of the Fermi level it is lowest (0.34) at +0.45 eV.", "The remaining notes are on the crystal's structure and ground state.", "Another structure of this formula, one from Alexandria in space group C2/m, lies 32 meV per atom below the crystal."]}, "run_times": {"this_property": ["Our DFT code, r²SCAN single point with density of states (8 atoms, 704 k-points, 4,275-point k-mesh for the density of states): 1.9 min on 16 vCPUs (Intel Xeon)."]}}